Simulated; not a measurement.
{"material": "Nb(110) on MgO(001) (rock salt structure)", "family": "metal films on oxides and halides", "design": {"metal": "Nb(110)", "substrate": "MgO(001)"}, "interface": "Nb(110) on MgO(001) (rock salt structure)", "metal_structure": "bcc", "model": "A clean film on a clean face, at 0 K. It is strained to a common cell with at least six of its atoms to a layer, and never to a smaller one or a multiple of that, even where the two lattices match, so it usually meets the face at many different sites. The work of adhesion is the work to part them, or twice the metal's surface energy if that is less. The contact angle follows from it by the Young–Dupré equation.", "method": "r²SCAN+rVV10 with PAW at 450 eV, in the DFT code. The learned potential PET-MAD searched for the face's reconstruction and the film's placing, and DFT relaxed the lowest that it found, with the ceramic's lower half held and the film's outer layers rigid. There is no dipole correction. Each material's crystal and surface energy, and an insulator's band edges, were calculated once beforehand, and aren't among this design's timed runs.", "check_against_measurements": {"summary": "The work of adhesion was compared with published wetting, mostly read at second hand (Harding 1970, Ogino 1973, Li 1992, Gladkikh 2015, and others). Nearly all is of liquid drops, whose works were divided by 0.78, the median ratio of the liquids' measured tensions to the calculated surface energies. On 46 pairs, changes were 0.73 J/m² off, against 0.84 for predicting none, but changes of substrate alone were no better than predicting none, and Fe, Co and Ni on silica came out about 1 J/m² too low. So the least change is supported only for a change of metal. A single contact angle, fitted to all pairs, does better, at 0.60. Pairs that reacted in the laboratory were left out, though some are allowed here, such as Ti on MgO. The angle was not scored, and the height and the barrier are unchecked. Three pairs that were found later, on Y₂O₃ and BaTiO₃, were missed by 0.4 to 0.6 J/m², and leave those figures nearly as they are. Only 16 of the listed crystals were compared, so the rest are unchecked, as are films of Sb, Bi and compounds.", "properties": {"work of adhesion": {"bar": "missed, with an error in a change of 0.73 J/m² where at most 0.45 was allowed, and 73% of signs right where 80% were needed", "least_change_taken_as_resolved": "0.8 J/m²"}}, "failed": {"a work of adhesion's change between two substrates": "an error in a change of 0.68 J/m², against a bar of 0.45 and 0.60 for predicting no change"}}, "work_of_adhesion_J_per_m2": 0.83, "work_to_part_J_per_m2": 0.83, "work_to_part_before_sides_relax_J_per_m2": 1.35, "work_to_part_by_PET_MAD_J_per_m2": 0.49, "contact_angle_degrees": 132, "metal_surface_energy_J_per_m2": 2.48, "ceramic_surface_energy_mean_of_both_faces_J_per_m2": 1.26, "first_layer_above_highest_ceramic_atom_angstrom": 2.58, "first_layer_to_nearest_ceramic_atom": {"Nb–O": {"least_angstrom": 2.38, "mean_angstrom": 2.85}, "Nb–Mg": {"least_angstrom": 2.98, "mean_angstrom": 3.01}}, "area_angstrom2": 70.4, "film_principal_strains": [0.0394, -0.02], "angle_as_laid_between_film_shortest_in_plane_bond_and_face_shortest_repeat_degrees": 26.6, "k_mesh": [3, 3, 1], "electron_barrier_with_HSE06_edges_eV": 2.63, "ceramic_HSE06_gap_on_its_mesh_eV": 6.61, "barrier_range_over_the_middle_atoms_eV": 0.33, "barrier_definition": "The bulk's HSE06 conduction edge, lined up on the electrostatic potential at the slab's middle atoms, less the slab's r²SCAN+rVV10 Fermi level. The range is the span of those atoms' line-ups. That span is between single sites of a thin, relaxed slab, and isn't the mean's error. In 101 test designs the innermost atoms alone moved the mean by at most about 0.25 eV.", "bulk_HSE06_and_r2SCAN_edges_seconds_on_16_CPUs": 3, "structure_relaxed_by_PET_MAD": {"cell_angstrom": [[5.933, 5.933, 0.0], [-5.933, 5.933, 0.0], [0.0, 0.0, 27.032]], "elements": ["O", "O", "O", "O", "O", "O", "O", "O", "Mg", "Mg", "Mg", "Mg", "Mg", "Mg", "Mg", "Mg", "O", "O", "O", "O", "O", "O", "O", "O", "Mg", "Mg", "Mg", "Mg", "Mg", "Mg", "Mg", "Mg", "O", "O", "O", "O", "O", "O", "O", "O", "Mg", "Mg", "Mg", "Mg", "Mg", "Mg", "Mg", "Mg", "O", "O", "O", "O", "O", "O", "O", "O", "Mg", "Mg", "Mg", "Mg", "Mg", "Mg", "Mg", "Mg", "Nb", "Nb", "Nb", "Nb", "Nb", "Nb", "Nb", "Nb", "Nb", "Nb", "Nb", "Nb", "Nb", "Nb", "Nb", "Nb", "Nb", "Nb", "Nb", "Nb", "Nb", "Nb", "Nb", "Nb", "Nb", "Nb", "Nb", "Nb", "Nb", "Nb", "Nb", "Nb", "Nb", "Nb", "Nb", "Nb"], "positions_angstrom": [[-1.483, 4.45, 5.5], [-1.483, 7.416, 5.5], [1.483, 1.483, 5.5], [1.483, 4.45, 5.5], [1.483, 7.416, 5.5], [-4.45, 4.45, 5.5], [4.45, 4.45, 5.5], [-1.483, 1.483, 5.5], [-2.966, 2.966, 5.54], [-2.966, 5.933, 5.54], [0.0, -0.0, 5.54], [-0.0, 2.966, 5.54], [0.0, 5.933, 5.54], [-0.0, 8.899, 5.54], [2.966, 2.966, 5.54], [2.966, 5.933, 5.54], [-2.966, 2.966, 7.622], [-2.966, 5.933, 7.622], [0.0, 0.0, 7.622], [0.0, 2.966, 7.622], [-0.0, 5.933, 7.622], [-0.0, 8.899, 7.622], [2.966, 2.966, 7.622], [2.966, 5.933, 7.622], [-1.483, 4.45, 7.622], [-1.483, 7.416, 7.622], [1.483, 1.483, 7.622], [1.483, 4.45, 7.622], [1.483, 7.416, 7.622], [-4.45, 4.45, 7.622], [4.45, 4.45, 7.622], [-1.483, 1.483, 7.622], [-1.465, 4.464, 9.779], [-1.491, 7.405, 9.746], [1.494, 1.496, 9.746], [1.467, 4.438, 9.778], [1.464, 7.403, 9.718], [-4.44, 4.462, 9.714], [4.443, 4.439, 9.714], [-1.462, 1.498, 9.719], [-2.958, 2.962, 9.72], [-2.97, 5.923, 9.719], [-0.014, -0.004, 9.711], [0.002, 2.972, 9.727], [-0.0, 5.929, 9.727], [0.016, 8.904, 9.71], [2.973, 2.978, 9.719], [2.959, 5.939, 9.718], [-2.941, 2.948, 11.767], [-3.058, 5.933, 11.902], [-0.047, -0.012, 11.798], [0.072, 2.918, 11.972], [-0.062, 5.986, 11.97], [0.057, 8.915, 11.8], [3.067, 2.969, 11.899], [2.95, 5.953, 11.765], [-1.517, 4.439, 11.946], [-1.465, 7.45, 11.814], [1.472, 1.452, 11.814], [1.522, 4.464, 11.944], [1.5, 7.431, 11.856], [-4.461, 4.433, 11.833], [4.466, 4.47, 11.832], [-1.494, 1.468, 11.852], [4.141, 9.979, 14.899], [2.976, 7.428, 14.571], [7.754, 10.806, 14.891], [2.544, 12.053, 14.269], [0.676, 9.144, 14.464], [5.629, 12.31, 14.301], [6.26, 8.47, 14.295], [-0.648, 11.638, 14.461], [3.401, 14.654, 14.266], [5.95, 10.392, 16.929], [4.648, 7.731, 16.852], [3.393, 5.124, 16.902], [3.942, 12.391, 16.82], [2.567, 9.732, 16.9], [1.314, 7.121, 16.85], [2.018, 14.325, 16.819], [0.687, 11.744, 16.762], [-0.662, 9.042, 16.755], [4.299, 10.066, 19.201], [2.98, 7.429, 19.201], [7.595, 10.725, 19.201], [2.321, 12.044, 19.201], [1.003, 9.407, 19.201], [5.617, 12.703, 19.201], [6.276, 8.088, 19.201], [-0.975, 11.384, 19.201], [3.64, 14.68, 19.201], [5.947, 10.396, 21.532], [4.628, 7.759, 21.532], [3.31, 5.122, 21.532], [3.969, 12.373, 21.532], [2.651, 9.736, 21.532], [1.332, 7.1, 21.532], [1.991, 14.351, 21.532], [0.673, 11.714, 21.532], [-0.645, 9.077, 21.532]]}, "structure_relaxed_by_DFT": {"cell_angstrom": [[5.933, 5.933, 0.0], [-5.933, 5.933, 0.0], [0.0, 0.0, 27.032]], "elements": ["O", "O", "O", "O", "O", "O", "O", "O", "Mg", "Mg", "Mg", "Mg", "Mg", "Mg", "Mg", "Mg", "O", "O", "O", "O", "O", "O", "O", "O", "Mg", "Mg", "Mg", "Mg", "Mg", "Mg", "Mg", "Mg", "O", "O", "O", "O", "O", "O", "O", "O", "Mg", "Mg", "Mg", "Mg", "Mg", "Mg", "Mg", "Mg", "O", "O", "O", "O", "O", "O", "O", "O", "Mg", "Mg", "Mg", "Mg", "Mg", "Mg", "Mg", "Mg", "Nb", "Nb", "Nb", "Nb", "Nb", "Nb", "Nb", "Nb", "Nb", "Nb", "Nb", "Nb", "Nb", "Nb", "Nb", "Nb", "Nb", "Nb", "Nb", "Nb", "Nb", "Nb", "Nb", "Nb", "Nb", "Nb", "Nb", "Nb", "Nb", "Nb", "Nb", "Nb", "Nb", "Nb", "Nb", "Nb"], "positions_angstrom": [[-1.483, 4.45, 5.5], [-1.483, 7.416, 5.5], [1.483, 1.483, 5.5], [1.483, 4.45, 5.5], [1.483, 7.416, 5.5], [-4.45, 4.45, 5.5], [4.45, 4.45, 5.5], [-1.483, 1.483, 5.5], [-2.966, 2.966, 5.54], [-2.966, 5.933, 5.54], [0.0, -0.0, 5.54], [0.0, 2.966, 5.54], [0.0, 5.933, 5.54], [0.0, 8.899, 5.54], [2.966, 2.966, 5.54], [2.966, 5.933, 5.54], [-2.966, 2.966, 7.622], [-2.966, 5.933, 7.622], [0.0, 0.0, 7.622], [0.0, 2.966, 7.622], [0.0, 5.933, 7.622], [0.0, 8.899, 7.622], [2.966, 2.966, 7.622], [2.966, 5.933, 7.622], [-1.483, 4.45, 7.622], [-1.483, 7.416, 7.622], [1.483, 1.483, 7.622], [1.483, 4.45, 7.622], [1.483, 7.416, 7.622], [-4.45, 4.45, 7.622], [4.45, 4.45, 7.622], [-1.483, 1.483, 7.622], [-1.469, 4.466, 9.763], [-1.495, 7.408, 9.734], [1.495, 1.492, 9.735], [1.47, 4.433, 9.762], [1.466, 7.408, 9.707], [-4.442, 4.466, 9.709], [4.443, 4.435, 9.708], [-1.464, 1.492, 9.708], [-2.959, 2.96, 9.714], [-2.97, 5.925, 9.713], [-0.014, -0.002, 9.71], [-0.003, 2.968, 9.728], [0.003, 5.933, 9.73], [0.014, 8.902, 9.71], [2.971, 2.975, 9.713], [2.96, 5.94, 9.713], [-2.946, 2.958, 11.748], [-3.043, 5.949, 11.907], [-0.04, -0.012, 11.801], [0.05, 2.921, 11.924], [-0.046, 5.979, 11.916], [0.041, 8.913, 11.8], [3.045, 2.952, 11.907], [2.946, 5.941, 11.747], [-1.494, 4.436, 11.893], [-1.463, 7.43, 11.782], [1.465, 1.468, 11.782], [1.494, 4.467, 11.888], [1.507, 7.427, 11.831], [-4.452, 4.43, 11.795], [4.454, 4.472, 11.796], [-1.506, 1.474, 11.83], [4.143, 9.993, 14.835], [2.977, 7.43, 14.65], [7.749, 10.796, 14.823], [2.506, 12.033, 14.252], [0.822, 9.296, 14.532], [5.629, 12.367, 14.361], [6.25, 8.421, 14.349], [-0.805, 11.491, 14.528], [3.435, 14.676, 14.25], [5.947, 10.394, 16.897], [4.639, 7.724, 16.82], [3.363, 5.076, 16.841], [3.965, 12.415, 16.747], [2.589, 9.776, 16.845], [1.317, 7.128, 16.819], [1.988, 14.306, 16.746], [0.684, 11.732, 16.737], [-0.664, 9.055, 16.738], [4.297, 10.064, 19.12], [2.979, 7.427, 19.12], [7.593, 10.723, 19.12], [2.319, 12.042, 19.12], [1.001, 9.405, 19.12], [5.616, 12.701, 19.12], [6.275, 8.086, 19.12], [-0.977, 11.382, 19.12], [3.638, 14.678, 19.12], [5.945, 10.394, 21.45], [4.627, 7.757, 21.45], [3.308, 5.12, 21.45], [3.968, 12.371, 21.45], [2.649, 9.734, 21.45], [1.331, 7.098, 21.45], [1.99, 14.349, 21.45], [0.671, 11.712, 21.45], [-0.647, 9.075, 21.45]]}, "run_times": ["search of a film's placings with PET-MAD (100 atoms): 59 s on 16 vCPUs (AMD EPYC).", "r²SCAN+rVV10 relaxation of a slab, 5 runs (36 to 100 atoms): 31 to 180 s each on 16 vCPUs (AMD EPYC, Intel Xeon).", "r²SCAN+rVV10 levels of a slab (100 atoms): 45 s on 16 vCPUs (AMD EPYC)."]}